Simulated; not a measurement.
{"material": "Pm-3m AuZn(110) on Fm-3m Rh₂P(110)", "family": "joints between two conductors", "design": {"substrate": "Rh2P", "film": "AuZn", "fit": 1}, "method": "One abrupt interface between two stoichiometric slabs in vacuum, at 0 K, with the film strained to the substrate. Indices are on the axes of each space group's standard setting. Each crystal was relaxed beforehand in r²SCAN+rVV10 in VASP. The learned potential PET-MAD ranked its faces and endings, and with D3 chose the arrangement, and but for magnetic metals and some other magnets set the film's thinning and inner displacements and each slab's far face, which DFT holds as they are. r²SCAN+rVV10 in our DFT code (PAW, 480 eV, dipole correction) relaxed up to 6 Å on each side of the interface, and the same atoms of each slab alone, for up to three pairs of endings. The values are those of the pair with the highest work of separation less the cost of its two cuts, which is the potential's less what the bare slabs gain in DFT.", "check_against_measurements": {"summary": "The works were compared with published values for 30 pairs. The 6 pairs of solid elements, whose values rest on estimated surface energies, were 0.27 J/m² off (root mean square), but the 24 of a metal on a carbide, nitride or boride, mostly measured as liquid drops and then raised by 28% (the median by which the solid metals' calculated surface energies exceed their liquids' measured surface tensions), were 1.3 J/m² too high on average, and their differences hardly beat predicting none (1.15 against 1.26 J/m²). The work functions of 41 faces, nearly all of elements, were 0.31 eV off, and 0.11 eV too low on average. Works between other compounds, and the distance, are unchecked. About a fifth of the library was added after this comparison: most of its magnets, ordered alloys and semimetals, every crystal of over 24 atoms, and those with Pr, Nd or a noble gas.", "properties": {"work of separation": {"bar": "missed, with an error in a change of 1.18 J/m², against a bar of 0.45 and 1.44 for predicting no change", "least_change_taken_as_resolved": "1.45 J/m²"}, "contact potential": {"bar": "missed, with an error in a change of 0.41 eV, against a bar of 0.30 and 0.82 for predicting no change", "least_change_taken_as_resolved": "0.45 eV"}}}, "warnings": ["Nothing tests how far the two crystals would react in time, or whether this interface could be grown. Other faces, endings or oxygen contents can give very different values."], "substrate": {"formula": "Rh2P", "space_group": "Fm-3m", "lattice_lengths_A": [5.498, 5.498, 5.498], "face": "(110)", "cells_in_the_ending": 1, "outer_planes_before_relaxing": "Rh₂P, Rh₂P at 1.9 Å", "on_the_relaxed_bare_face": "each element's outermost atom lies at a depth of 0.0 Å for Rh and 0.0 Å for P", "bare_work_function_eV": 4.88}, "film": {"formula": "AuZn", "space_group": "Pm-3m", "lattice_lengths_A": [3.14, 3.14, 3.14], "face": "(110)", "cells_in_the_ending": 1, "outer_planes_before_relaxing": "AuZn, AuZn at 2.2 Å", "on_the_relaxed_bare_face": "each element's outermost atom lies at a depth of 0.0 Å for Zn and 0.1 Å for Au", "note": "The lattice lengths are the unstrained crystal's, and the bare levels the strained film's.", "bare_work_function_eV": 4.89}, "fit": "3 cells of AuZn(110) on 2 of Rh₂P(110), with [1-11] along [001], in 42.7 Å² and 72 atoms; the film is strained by +1.1% and +1.1% in the plane and −0.9% along its normal", "values": {"work_of_separation_J_per_m2": 2.71, "shortest_distance_across_A": 2.49, "contact_potential_eV": 0.02}, "standard_errors": {}, "definitions": {"work_of_separation_J_per_m2": "The energy to part the interface into two relaxed slabs, with the film still strained.", "shortest_distance_across_A": "The shortest distance between an atom of the substrate and one of the film.", "contact_potential_eV": "The film's work function less the substrate's, on the bare faces that join."}, "search": ["the learned potential PET-MAD, with D3's dispersion, relaxed 32 placings, and has a work of separation of 2.87 J/m² for this one", "Rh₂P ends, before relaxing and in one cell of its face, in Rh₂P, Rh₂P at 1.9 Å", "AuZn ends, before relaxing and in one cell of its face, in AuZn, AuZn at 2.2 Å"], "other_endings": [], "bonding": "shortest distance across 2.49 Å (Zn–Rh, the film's atom first); contacts within 1.17 times their covalent radii and 0.7 Å of both atoms' shortest: Zn–Rh 14.0 per nm² at 2.49–2.78 Å, Zn–P 2.3 per nm² at 2.64 Å, Au–P 2.3 per nm² at 2.68 Å, Au–Rh 14.0 per nm² at 2.72–2.95 Å", "structure": {"cell_A": [[0.0, 5.498, 0.0], [-7.775, 0.0, 0.0], [0.0, 0.0, 35.84]], "symbols": "Rh Rh P Rh Rh P Rh Rh P Rh Rh P Rh Rh P Rh Rh P Rh Rh P Rh Rh P Rh Rh P Rh Rh P Rh Rh P Rh Rh P Au Zn Au Zn Au Zn Au Zn Au Zn Au Zn Au Zn Au Zn Au Zn Au Zn Au Zn Au Zn Au Zn Au Zn Au Zn Au Zn Au Zn Au Zn", "substrate_atoms": 36, "positions_from_the_learned_potential_A": [[-7.77, 4.12, 6.53], [-3.89, 1.38, 6.53], [-1.94, 2.75, 6.55], [-1.94, 1.37, 8.44], [-1.94, 4.13, 8.44], [-3.89, 0.0, 8.4], [-3.89, 4.13, 10.35], [-0.0, 1.37, 10.35], [-1.94, 2.75, 10.36], [-1.95, 1.38, 12.29], [-1.95, 4.13, 12.29], [-3.89, 5.5, 12.27], [-3.9, 4.11, 14.22], [-3.89, 1.38, 14.22], [-1.94, 2.76, 14.26], [-1.9, 1.39, 16.18], [-1.94, 4.19, 16.17], [-3.89, 5.49, 16.06], [-3.89, 4.12, 6.53], [-0.0, 1.38, 6.53], [-5.83, 2.75, 6.55], [-5.83, 1.37, 8.44], [-5.83, 4.13, 8.44], [-7.78, 0.0, 8.4], [-7.77, 4.13, 10.35], [-3.89, 1.37, 10.35], [-5.83, 2.75, 10.36], [-5.83, 1.37, 12.29], [-5.83, 4.12, 12.29], [-0.0, 0.0, 12.26], [-7.77, 4.11, 14.18], [-7.77, 1.38, 14.18], [-5.83, 2.74, 14.24], [-5.86, 1.32, 16.19], [-5.85, 4.1, 16.2], [-7.76, 5.49, 16.02], [-1.46, 2.12, 29.23], [-4.05, 1.2, 29.31], [-2.75, 0.29, 27.05], [-2.75, 3.04, 27.08], [-1.46, 2.12, 24.89], [-4.05, 1.2, 24.89], [-2.8, 0.22, 22.74], [-2.73, 2.95, 22.68], [-1.27, 2.3, 20.45], [-3.94, 1.36, 20.55], [-2.55, 0.26, 18.6], [-2.6, 2.92, 18.21], [-4.05, 3.95, 29.23], [-6.64, 3.04, 29.31], [-5.34, 2.12, 27.05], [-5.34, 4.87, 27.08], [-4.05, 3.95, 24.89], [-6.64, 3.04, 24.89], [-5.35, 2.22, 22.69], [-5.39, 4.99, 22.62], [-3.84, 4.08, 20.51], [-6.54, 3.48, 20.58], [-5.21, 2.58, 18.5], [-5.19, 5.31, 18.4], [-6.64, 0.29, 29.23], [-1.46, 4.87, 29.31], [-0.16, 3.95, 27.05], [-0.16, 1.21, 27.08], [-6.64, 0.29, 24.89], [-1.46, 4.87, 24.89], [-0.16, 3.9, 22.8], [-0.18, 1.17, 22.7], [-6.62, 0.72, 20.39], [-1.23, 5.01, 20.68], [-0.03, 4.24, 18.36], [-0.0, 1.65, 18.02]], "relaxed_positions_A": [[-7.77, 4.12, 6.53], [-3.89, 1.38, 6.53], [-1.94, 2.75, 6.55], [-1.94, 1.37, 8.44], [-1.94, 4.13, 8.44], [-3.89, 0.0, 8.4], [-3.89, 4.13, 10.35], [-0.0, 1.37, 10.35], [-1.94, 2.75, 10.36], [-1.95, 1.38, 12.3], [-1.95, 4.12, 12.31], [-3.88, 5.49, 12.29], [-3.9, 4.1, 14.25], [-3.89, 1.38, 14.24], [-1.94, 2.76, 14.29], [-1.9, 1.39, 16.22], [-1.93, 4.2, 16.22], [-3.89, 5.49, 16.07], [-3.89, 4.12, 6.53], [-0.0, 1.38, 6.53], [-5.83, 2.75, 6.55], [-5.83, 1.37, 8.44], [-5.83, 4.13, 8.44], [-7.78, 0.0, 8.4], [-7.77, 4.13, 10.35], [-3.89, 1.37, 10.35], [-5.83, 2.75, 10.36], [-5.82, 1.37, 12.3], [-5.82, 4.12, 12.3], [-0.0, -0.0, 12.28], [-7.76, 4.1, 14.21], [-7.77, 1.39, 14.21], [-5.83, 2.73, 14.27], [-5.85, 1.31, 16.22], [-5.85, 4.08, 16.26], [-7.75, 5.49, 16.03], [-1.44, 2.16, 29.35], [-4.03, 1.25, 29.43], [-2.73, 0.33, 27.17], [-2.73, 3.08, 27.2], [-1.43, 2.16, 25.01], [-4.03, 1.25, 25.01], [-2.84, 0.23, 22.82], [-2.75, 2.97, 22.77], [-1.32, 2.28, 20.52], [-3.96, 1.33, 20.59], [-2.53, 0.25, 18.65], [-2.65, 2.92, 18.23], [-4.03, 4.0, 29.35], [-6.62, 3.08, 29.43], [-5.32, 2.16, 27.17], [-5.32, 4.91, 27.2], [-4.03, 4.0, 25.01], [-6.62, 3.08, 25.01], [-5.35, 2.25, 22.75], [-5.41, 5.01, 22.66], [-3.82, 4.05, 20.55], [-6.56, 3.52, 20.65], [-5.26, 2.56, 18.57], [-5.21, 5.3, 18.47], [-6.62, 0.33, 29.35], [-1.44, 4.91, 29.43], [-0.14, 4.0, 27.17], [-0.14, 1.25, 27.2], [-6.62, 0.33, 25.01], [-1.43, 4.91, 25.01], [-0.17, 3.9, 22.9], [-0.19, 1.16, 22.8], [-6.67, 0.77, 20.46], [-1.24, 5.0, 20.76], [-0.03, 4.27, 18.42], [-0.04, 1.7, 18.04]], "largest_force_eV_per_A": 0.014}, "run_times": ["structure search with the learned potential PET-MAD and D3 (72 atoms): 120 s on 16 vCPUs (Intel Xeon).", "r²SCAN+rVV10 relaxation of a slab in our DFT code, 3 runs (36 to 72 atoms): 48 to 149 s each on 16 vCPUs (AMD EPYC, Intel Xeon).", "r²SCAN+rVV10 single point of a slab in our DFT code, 3 runs (36 to 72 atoms): 36 to 371 s each on 16 vCPUs (Intel Xeon)."]}